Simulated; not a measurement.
{"formula": "Ti6CuAl5", "space_group": "Cmmm", "property": "relaxed structure and formation energy", "method": {"name": "r²SCAN", "program": "dft", "known_error": "On alloys and other crystals with few anions or none in our tests, it missed measured formation enthalpies by 0.05 eV per atom and volumes by 1.5% on average. Its competing phases and elements may have used any of our builds. Put on one zero, their energies agreed within 0.13 meV per atom in nine of ten, but about one magnetic run in fifty ended in another state."}, "notes": ["A learned potential took the relaxation's first steps, and DFT finished it. No distortion of lower symmetry was looked for, except any that an order of spins or orbitals brings, so the crystal may be unstable against one.", "The hull is built from a list of measured and predicted phases of these elements, in the same method. Most of those were relaxed by a learned potential and then loosely by DFT, which in a few left the potential's cell as it was.", "In our tests the cohesive energies of 22 transition metals missed by 0.4 eV per atom on average, and a compound carries its elements' errors in proportion.", "The states at the Fermi level are averaged over about 0.1 eV.", "A label such as Ti1 counts that element's sites, in the structure's order.", "The formation energy is relative to ω-Ti (lower in r²SCAN than its usual form), fcc Cu and fcc Al.", "Our list of phases has no other structure of this formula, so none was compared.", "r²SCAN can give a metal moments that are too large, or that the real one lacks, and can choose the wrong order."], "structure": {"cell": {"a": 3.935, "b": 11.742, "c": 8.264}, "sites": [["Ti", "4k", 0, 0, 0.2522], ["Ti", "8n", 0, 0.3337, 0.2434], ["Cu", "2b", 0.5, 0, 0], ["Al", "2c", 0.5, 0, 0.5], ["Al", "4i", 0, 0.1584, 0], ["Al", "4j", 0, 0.1675, 0.5]], "relaxed_in": "r²SCAN", "before_relaxation": {"source": "a calculated one from the Alexandria database", "space_group": "Cmmm", "cell": {"a": 3.946, "b": 11.723, "c": 8.239}, "sites": [["Ti", "4k", 0, 0, 0.2573], ["Ti", "8n", 0, 0.3328, 0.2451], ["Cu", "2b", 0.5, 0, 0], ["Al", "2c", 0.5, 0, 0.5], ["Al", "4i", 0, 0.1577, 0], ["Al", "4j", 0, 0.1681, 0.5]]}}, "values": {"formation_energy_eV_per_atom": -0.396, "energy_above_hull_meV_per_atom": 12, "cohesive_energy_eV_per_atom": 4.56, "band_gap_eV": 0.0, "states_at_fermi_level_per_eV_per_atom": 0.38, "unenhanced_sommerfeld_coefficient_mJ_per_K2_per_mol_of_atoms": 0.9, "density_g_per_cm3": 4.22, "volume_Å3_per_atom": 15.91, "magnetic_order": "antiferromagnetic", "kind_of_order_is_decided_in_this_method": true, "net_moment_μB_per_formula_unit": 0.0, "dimensions_of_bonding": 3, "is_polar": false, "nearest_neighbours_Å": {"Cu–Al": 2.71, "Al–Al": 2.76, "Ti–Ti": 2.77}, "neighbours": {"Ti1": "4 Ti at 2.77 Å, 6 Al (2 at 2.79 and 4 at 2.84 Å) and 2 Cu at 2.87 Å [cuboctahedron]", "Ti2": "4 Ti (2 at 2.77 and 2 at 2.78 Å), 1 Cu at 2.80 Å and 7 Al (2 at 2.82, 3 at 2.88 and 2 at 2.89 Å) [cuboctahedron]", "Cu": "4 Al at 2.71 Å and 8 Ti (4 at 2.80 and 4 at 2.87 Å) [cuboctahedron]", "Al1": "4 Al at 2.78 Å and 8 Ti (4 at 2.84 and 4 at 2.88 Å) [cuboctahedron]", "Al2": "2 Cu at 2.71 Å, 8 Ti (2 at 2.79, 4 at 2.82 and 2 at 2.88 Å) and 2 Al at 2.92 Å [cuboctahedron]", "Al3": "4 Al (2 at 2.76 and 2 at 2.78 Å) and 8 Ti (2 at 2.84, 2 at 2.88 and 4 at 2.89 Å) [cuboctahedron]"}, "shortest_distances_of_other_pairs_Å": {"Cu–Cu": 3.93}, "lowest_mixture_of_other_formulas": [{"formula": "TiAl", "space_group": "P4/mmm", "share_of_atoms": 0.583, "formation_energy_eV_per_atom": -0.444, "structure_is_from": "the Materials Project"}, {"formula": "TiCuAl", "space_group": "Cmcm", "share_of_atoms": 0.25, "formation_energy_eV_per_atom": -0.401, "structure_is_from": "our own calculations"}, {"formula": "Ti3Al", "space_group": "P6_3/mmc", "share_of_atoms": 0.167, "formation_energy_eV_per_atom": -0.296, "structure_is_from": "the Materials Project"}], "energy_above_that_mixture_meV_per_atom": 12}, "notes_on_the_results": {"notes": ["The relaxed crystal is itself among the listed phases, one from Alexandria."]}, "run_times": {"relaxation_and_ground_state": ["The learned potential PET-MAD, first guess at the structure, which DFT may not use (12 atoms): 17 s on 4 vCPUs (Intel Xeon).", "r²SCAN single point, 2 runs (12 atoms): 14 s (240 k-points, light settings) and 16 s (48 k-points, spin-polarised) on 4 vCPUs (AMD EPYC).", "r²SCAN single point, 39 runs (spin-polarised): from 10 s (12 atoms, 240 k-points, light settings) to 2.3 min (24 atoms, 150 k-points, light settings) on 16 vCPUs (AMD EPYC), summing to 15 min.", "r²SCAN relaxation, 4 runs (spin-polarised): from 21 s (12 atoms, 240 k-points, 5 steps) to 74 s (24 atoms, 120 k-points, 6 steps) on 16 vCPUs (AMD EPYC), summing to 2.7 min.", "r²SCAN single point with band energies (12 atoms, 432 k-points, bands at 217 k-points, spin-polarised): 37 s on 16 vCPUs (AMD EPYC).", "Together these used 4.9 vCPU-hours."]}}